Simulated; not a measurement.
{"formula": "K2RaF4", "space_group": "I4_1/amd", "property": "refractive index and optical absorption", "method": {"name": "r²SCAN by independent particles, moved to HSE06's gap, without excitons, local fields, phonons or spin–orbit coupling", "program": "dft", "known_error": "In our tests on 54 crystals with direct gaps over 1.2 eV, it missed the refractive index measured below the gap by 3% on average, while Abbe numbers were about a quarter too high, and absorption near the edge was often only half the measured."}, "notes": ["The onsets rest on HSE06's gap, which is too narrow in such halides, and leave out excitons, which lower a real edge and so take back part of that error. In our tests on five, that gap lay from 1.5 eV under the measured edge of absorption to 0.3 above it.", "The remaining notes are on the crystal's structure and ground state.", "Nearly all the compounds of Ra from which the hull is built are copies of like elements' compounds, so a missing competing phase is likelier than usual.", "The gap of a halide in r²SCAN is typically 25 to 35% too narrow, by our tests.", "With spin–orbit coupling a gap in r²SCAN is usually too narrow, so it needn't be nearer the real one than the gap without."], "caution": "Some of these results are doubtful; see the notes after them.", "structure": {"origin_choice": 2, "cell": {"a": 8.35, "c": 8.114}, "sites": [["K", "8c", 0, 0, 0], ["Ra", "4b", 0, 0.25, 0.375], ["F", "16h", 0, 0.0692, 0.6805]], "relaxed_in": "r²SCAN", "starting_structure": "a guess, made by putting other elements into another crystal's structure, with its cell estimated from like compounds, by learned potentials and a fit to DFT's volumes"}, "values": {"refractive_index_at_long_wavelengths": 1.46, "electronic_permittivity": 2.12, "refractive_index_at_589_nm": 1.46, "refractive_index_at_589_nm_by_polarisation": {"across c": 1.46, "along c": 1.47}, "birefringence_at_long_wavelengths": 0.003, "birefringence_at_589_nm": 0.003, "abbe_number": 92, "onset_of_direct_absorption_at_1_per_μm_eV": 7.69, "onset_above_band_gap_eV": 0.13, "onset_of_direct_absorption_at_10_per_μm_eV": 8.88, "direct_absorption_at_589_nm_per_μm": 0, "efficiency_of_an_ideal_solar_cell_0.5_μm_thick_by_direct_absorption_percent": 0.0}, "ground_state": {"method": "r²SCAN", "program": "dft", "energy_above_hull_meV_per_atom": 45, "magnetic_order": "none"}, "notes_on_the_results": {"notes": ["Every transition is moved up by 1.28 eV, which makes the least direct gap 7.57 eV, as in HSE06. That is also its band gap.", "The transition across r²SCAN's least direct gap, at Γ, is allowed: its Kane energy 2|p|²/m is 1.24 eV, as a mean over polarisations (1.9 across c and 0.00 along c). That is summed over the 2 transitions within about 0.03 eV of the lowest.", "Some polarisation reaches 1 per μm at 7.62 eV, and at 7.93 eV all of them do, a spread of 0.30 eV. By axis, it is first reached at 7.62 eV across c and 7.93 eV along c.", "Up to 15 eV, the mean ε₂, smoothed by 0.1 eV, has a peak of 2.2 at 11.4 eV.", "Spin–orbit coupling, which is left out, narrows the least direct gap by 0.24 eV, and may move the onsets by as much."]}, "run_times": {"this_property": ["HSE06 single point with band energies (14 atoms, 3×3×3 k-mesh, bands at 4 k-points): 20 s on 16 vCPUs (Intel Xeon).", "r²SCAN single point with independent-particle optics, 2 runs (14 atoms, 4×4×4 k-mesh): 24 s (1 k-point for the optics, 46 empty bands) and 4.5 min (69 empty bands, k·p interpolation between the k-points) on 4 vCPUs (Intel Xeon).", "Together these used 25 vCPU-minutes."]}}